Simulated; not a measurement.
{"material": "amorphous Mg₂Y₂O₅ on 4H-SiC", "family": "amorphous insulators on GaN and silicon carbide", "design": {"channel": "4H-SiC", "host": "Y", "guest": "Mg", "share": 0.5, "nitrogen": 0}, "what": "one periodic stack of amorphous Mg₂Y₂O₅ and 4H-SiC(0001), with two interfaces", "formula": "Mg22Y22C120H24O67Si120", "method": "Quenched from the melt with the learned potential PET-MAD, and partly relaxed in r²SCAN with the channel's inner planes held. The barriers use this stack's line-up, HSE06 edges for the channel, and dielectric-dependent PBE0 edges for the vibrating glass. The channel is two mirrored halves, whose backs are capped with hydrogen and face each other across a gap.", "check_against_measurements": {"summary": "Barriers for holes were compared with 18 photoemission values from three groups, mostly of simple oxides on GaN. A change of insulator within one group's values was 0.63 eV off, against 1.03 eV for predicting no change, but among the metal oxides alone it was hardly better than predicting no change. Barriers for electrons failed the same check (1.6 eV off, no better than no change), and oxynitrides, the interface's own dipole and the other properties are unchecked.", "properties": {"barrier for holes": {"bar": "missed, with an error in a change of 0.63 eV, where 0.5 was allowed and predicting no change gives 1.03", "least_change_taken_as_resolved": "0.65 eV"}}, "failed": {"barrier for electrons": "an error in a change of 1.63 eV, against a bar of 0.50 and 1.60 for predicting no change"}}, "known_limit": "Against 12 measured cases on GaN and SiC, ten of this method's conduction edges were within about 0.8 eV, as often high as low. MgO's was about 3 eV too low, and that of an oxide of Al and Ti 1.5 eV too high. So a change in the barrier for electrons between insulators was no better than predicting none.", "caveats": ["By our own rule, a cell is partly crystallised if its cations' strongest Bragg peak is over half a perfect crystal's. Glassy ones have 0.15 to 0.4 of it, and some lie between.", "The hybrid's gaps of these glasses can miss those of real films by about 2 eV either way. Silica's is 9.9 eV against a measured 8.9 (Afanas'ev and Stesmans, 2000), and MgO's barriers on GaN are 2.3 eV for holes and 0.1 for electrons, against a measured 1.2 and 2.8 (Supardan and colleagues, 2019)."], "quench_ps": 13.8, "partly_crystallised": false, "strongest_bragg_peak_of_the_cations": 0.189, "barriers_ev": {"electrons": -0.253, "holes": 2.787}, "r2scan_gap_at_one_k_point_ev": 1.854, "largest_force_left_ev_angstrom": 0.126, "structure_from_learned_potential": {"lattice_angstrom": [[9.228, 5.328, 0.0], [-9.228, 5.328, 0.0], [0.0, 0.0, 46.098]], "sites_fractional": [["Si", 0.0002, 0.5017, 0.596], ["Si", 0.1642, 0.835, 0.5948], ["Si", 0.9967, 0.0022, 0.595], ["Si", 0.1652, 0.3337, 0.5958], ["Si", 0.3287, 0.6718, 0.5939], ["Si", 0.3323, 0.1672, 0.5952], ["Si", 0.5011, 0.5017, 0.5941], ["Si", 0.662, 0.8341, 0.5947], ["Si", 0.4999, 0.005, 0.5946], ["Si", 0.6696, 0.3374, 0.5921], ["Si", 0.8337, 0.6738, 0.5924], ["Si", 0.8326, 0.1688, 0.5939], ["C", 0.1622, 0.6683, 0.5809], ["C", 0.3315, 0.0008, 0.5812], ["C", 0.1654, 0.1679, 0.5815], ["C", 0.3322, 0.5024, 0.5821], ["C", 0.4979, 0.8364, 0.5809], ["C", 0.4986, 0.334, 0.5809], ["C", 0.6642, 0.6693, 0.5801], ["C", 0.8306, 0.0004, 0.5812], ["C", 0.6672, 0.1684, 0.58], ["C", 0.8367, 0.5057, 0.5804], ["C", 0.0017, 0.8395, 0.5805], ["C", 0.0, 0.3357, 0.5815], ["Si", 0.1655, 0.6668, 0.5399], ["Si", 0.3328, 0.9999, 0.5401], ["Si", 0.1663, 0.1667, 0.5403], ["Si", 0.3329, 0.5002, 0.5404], ["Si", 0.4997, 0.8339, 0.5399], ["Si", 0.4992, 0.3332, 0.5398], ["Si", 0.6659, 0.6671, 0.5395], ["Si", 0.8329, 0.9999, 0.54], ["Si", 0.6667, 0.1665, 0.5395], ["Si", 0.8347, 0.5011, 0.5397], ["Si", 0.0009, 0.8349, 0.5397], ["Si", 0.0002, 0.334, 0.5402], ["C", 0.1667, 0.5, 0.5263], ["C", 0.3333, 0.8333, 0.5263], ["C", 0.1667, 1.0, 0.5263], ["C", 0.3333, 0.3333, 0.5263], ["C", 0.5, 0.6667, 0.5263], ["C", 0.5, 0.1667, 0.5263], ["C", 0.6667, 0.5, 0.5263], ["C", 0.8333, 0.8333, 0.5263], ["C", 0.6667, 1.0, 0.5263], ["C", 0.8333, 0.3333, 0.5263], ["C", 0.0, 0.6667, 0.5263], ["C", 0.0, 0.1667, 0.5263], ["Si", 0.1667, 0.5, 0.4852], ["Si", 0.3333, 0.8333, 0.4852], ["Si", 0.1667, 1.0, 0.4852], ["Si", 0.3333, 0.3333, 0.4852], ["Si", 0.5, 0.6667, 0.4852], ["Si", 0.5, 0.1667, 0.4852], ["Si", 0.6667, 0.5, 0.4852], ["Si", 0.8333, 0.8333, 0.4852], ["Si", 0.6667, 1.0, 0.4852], ["Si", 0.8333, 0.3333, 0.4852], ["Si", 0.0, 0.6667, 0.4852], ["Si", 0.0, 0.1667, 0.4852], ["C", 0.1667, 0.6667, 0.4716], ["C", 0.3333, 0.0, 0.4716], ["C", 0.1667, 0.1667, 0.4716], ["C", 0.3333, 0.5, 0.4716], ["C", 0.5, 0.8333, 0.4716], ["C", 0.5, 0.3333, 0.4716], ["C", 0.6667, 0.6667, 0.4716], ["C", 0.8333, 0.0, 0.4716], ["C", 0.6667, 0.1667, 0.4716], ["C", 0.8333, 0.5, 0.4716], ["C", 0.0, 0.8333, 0.4716], ["C", 0.0, 0.3333, 0.4716], ["Si", 0.1667, 0.6667, 0.4306], ["Si", 0.3333, 0.0, 0.4306], ["Si", 0.1667, 0.1667, 0.4306], ["Si", 0.3333, 0.5, 0.4306], ["Si", 0.5, 0.8333, 0.4306], ["Si", 0.5, 0.3333, 0.4306], ["Si", 0.6667, 0.6667, 0.4306], ["Si", 0.8333, 0.0, 0.4306], ["Si", 0.6667, 0.1667, 0.4306], ["Si", 0.8333, 0.5, 0.4306], ["Si", 0.0, 0.8333, 0.4306], ["Si", 0.0, 0.3333, 0.4306], ["C", 1.0, 0.5, 0.4171], ["C", 0.1667, 0.8333, 0.4171], ["C", 0.0, 0.0, 0.4171], ["C", 0.1667, 0.3333, 0.4171], ["C", 0.3333, 0.6667, 0.4171], ["C", 0.3333, 0.1667, 0.4171], ["C", 0.5, 0.5, 0.4171], ["C", 0.6667, 0.8333, 0.4171], ["C", 0.5, 1.0, 0.4171], ["C", 0.6667, 0.3333, 0.4171], ["C", 0.8333, 0.6667, 0.4171], ["C", 0.8333, 0.1667, 0.4171], ["Si", 1.0, 0.5, 0.376], ["Si", 0.1667, 0.8333, 0.376], ["Si", 0.0, 0.0, 0.376], ["Si", 0.1667, 0.3333, 0.376], ["Si", 0.3333, 0.6667, 0.376], ["Si", 0.3333, 0.1667, 0.376], ["Si", 0.5, 0.5, 0.376], ["Si", 0.6667, 0.8333, 0.376], ["Si", 0.5, 1.0, 0.376], ["Si", 0.6667, 0.3333, 0.376], ["Si", 0.8333, 0.6667, 0.376], ["Si", 0.8333, 0.1667, 0.376], ["C", 0.1667, 0.6667, 0.3623], ["C", 0.3333, 0.0, 0.3623], ["C", 0.1667, 0.1667, 0.3623], ["C", 0.3333, 0.5, 0.3623], ["C", 0.5, 0.8333, 0.3623], ["C", 0.5, 0.3333, 0.3623], ["C", 0.6667, 0.6667, 0.3623], ["C", 0.8333, 0.0, 0.3623], ["C", 0.6667, 0.1667, 0.3623], ["C", 0.8333, 0.5, 0.3623], ["C", 0.0, 0.8333, 0.3623], ["C", 0.0, 0.3333, 0.3623], ["H", 0.1667, 0.6667, 0.3391], ["H", 0.3333, 0.0, 0.3391], ["H", 0.1667, 0.1667, 0.3391], ["H", 0.3333, 0.5, 0.3391], ["H", 0.5, 0.8333, 0.3391], ["H", 0.5, 0.3333, 0.3391], ["H", 0.6667, 0.6667, 0.3391], ["H", 0.8333, 0.0, 0.3391], ["H", 0.6667, 0.1667, 0.3391], ["H", 0.8333, 0.5, 0.3391], ["H", 0.0, 0.8333, 0.3391], ["H", 0.0, 0.3333, 0.3391], ["Si", 0.9976, 0.5003, 0.0014], ["Si", 0.1624, 0.8312, 0.9992], ["Si", 0.998, 0.0008, 0.9987], ["Si", 0.1648, 0.336, 0.9995], ["Si", 0.3322, 0.6687, 0.9992], ["Si", 0.328, 0.1656, 0.0004], ["Si", 0.4991, 0.5019, 0.9998], ["Si", 0.6697, 0.8355, 0.9993], ["Si", 0.4996, 0.0036, 0.9989], ["Si", 0.6696, 0.3404, 0.9991], ["Si", 0.8335, 0.668, 0.9999], ["Si", 0.832, 0.1655, 0.0022], ["C", 0.1667, 0.6676, 0.0137], ["C", 0.3315, 0.9997, 0.013], ["C", 0.1633, 0.1685, 0.0133], ["C", 0.3321, 0.5017, 0.0133], ["C", 0.5006, 0.836, 0.0122], ["C", 0.4986, 0.334, 0.0127], ["C", 0.6658, 0.6672, 0.0135], ["C", 0.8331, 0.9992, 0.0143], ["C", 0.6647, 0.1697, 0.0134], ["C", 0.8329, 0.5027, 0.0143], ["C", 0.9992, 0.8355, 0.0133], ["C", 0.9997, 0.3341, 0.0143], ["Si", 0.167, 0.6671, 0.0545], ["Si", 0.333, 0.9997, 0.0543], ["Si", 0.1656, 0.1668, 0.0544], ["Si", 0.333, 0.5003, 0.0544], ["Si", 0.5001, 0.8339, 0.054], ["Si", 0.5, 0.3335, 0.0542], ["Si", 0.6666, 0.6668, 0.0544], ["Si", 0.8334, 0.9992, 0.0548], ["Si", 0.6658, 0.1672, 0.0545], ["Si", 0.833, 0.5004, 0.0548], ["Si", 0.9999, 0.8339, 0.0543], ["Si", 0.0005, 0.3336, 0.0549], ["C", 0.1667, 0.5, 0.0682], ["C", 0.3333, 0.8333, 0.0682], ["C", 0.1667, 1.0, 0.0682], ["C", 0.3333, 0.3333, 0.0682], ["C", 0.5, 0.6667, 0.0682], ["C", 0.5, 0.1667, 0.0682], ["C", 0.6667, 0.5, 0.0682], ["C", 0.8333, 0.8333, 0.0682], ["C", 0.6667, 1.0, 0.0682], ["C", 0.8333, 0.3333, 0.0682], ["C", 0.0, 0.6667, 0.0682], ["C", 0.0, 0.1667, 0.0682], ["Si", 0.1667, 0.5, 0.1092], ["Si", 0.3333, 0.8333, 0.1092], ["Si", 0.1667, 1.0, 0.1092], ["Si", 0.3333, 0.3333, 0.1092], ["Si", 0.5, 0.6667, 0.1092], ["Si", 0.5, 0.1667, 0.1092], ["Si", 0.6667, 0.5, 0.1092], ["Si", 0.8333, 0.8333, 0.1092], ["Si", 0.6667, 1.0, 0.1092], ["Si", 0.8333, 0.3333, 0.1092], ["Si", 0.0, 0.6667, 0.1092], ["Si", 0.0, 0.1667, 0.1092], ["C", 0.1667, 0.6667, 0.1229], ["C", 0.3333, 0.0, 0.1229], ["C", 0.1667, 0.1667, 0.1229], ["C", 0.3333, 0.5, 0.1229], ["C", 0.5, 0.8333, 0.1229], ["C", 0.5, 0.3333, 0.1229], ["C", 0.6667, 0.6667, 0.1229], ["C", 0.8333, 0.0, 0.1229], ["C", 0.6667, 0.1667, 0.1229], ["C", 0.8333, 0.5, 0.1229], ["C", 0.0, 0.8333, 0.1229], ["C", 0.0, 0.3333, 0.1229], ["Si", 0.1667, 0.6667, 0.1639], ["Si", 0.3333, 0.0, 0.1639], ["Si", 0.1667, 0.1667, 0.1639], ["Si", 0.3333, 0.5, 0.1639], ["Si", 0.5, 0.8333, 0.1639], ["Si", 0.5, 0.3333, 0.1639], ["Si", 0.6667, 0.6667, 0.1639], ["Si", 0.8333, 0.0, 0.1639], ["Si", 0.6667, 0.1667, 0.1639], ["Si", 0.8333, 0.5, 0.1639], ["Si", 0.0, 0.8333, 0.1639], ["Si", 0.0, 0.3333, 0.1639], ["C", 1.0, 0.5, 0.1774], ["C", 0.1667, 0.8333, 0.1774], ["C", 0.0, 0.0, 0.1774], ["C", 0.1667, 0.3333, 0.1774], ["C", 0.3333, 0.6667, 0.1774], ["C", 0.3333, 0.1667, 0.1774], ["C", 0.5, 0.5, 0.1774], ["C", 0.6667, 0.8333, 0.1774], ["C", 0.5, 1.0, 0.1774], ["C", 0.6667, 0.3333, 0.1774], ["C", 0.8333, 0.6667, 0.1774], ["C", 0.8333, 0.1667, 0.1774], ["Si", 1.0, 0.5, 0.2185], ["Si", 0.1667, 0.8333, 0.2185], ["Si", 0.0, 0.0, 0.2185], ["Si", 0.1667, 0.3333, 0.2185], ["Si", 0.3333, 0.6667, 0.2185], ["Si", 0.3333, 0.1667, 0.2185], ["Si", 0.5, 0.5, 0.2185], ["Si", 0.6667, 0.8333, 0.2185], ["Si", 0.5, 1.0, 0.2185], ["Si", 0.6667, 0.3333, 0.2185], ["Si", 0.8333, 0.6667, 0.2185], ["Si", 0.8333, 0.1667, 0.2185], ["C", 0.1667, 0.6667, 0.2322], ["C", 0.3333, 0.0, 0.2322], ["C", 0.1667, 0.1667, 0.2322], ["C", 0.3333, 0.5, 0.2322], ["C", 0.5, 0.8333, 0.2322], ["C", 0.5, 0.3333, 0.2322], ["C", 0.6667, 0.6667, 0.2322], ["C", 0.8333, 0.0, 0.2322], ["C", 0.6667, 0.1667, 0.2322], ["C", 0.8333, 0.5, 0.2322], ["C", 0.0, 0.8333, 0.2322], ["C", 0.0, 0.3333, 0.2322], ["H", 0.1667, 0.6667, 0.2554], ["H", 0.3333, 0.0, 0.2554], ["H", 0.1667, 0.1667, 0.2554], ["H", 0.3333, 0.5, 0.2554], ["H", 0.5, 0.8333, 0.2554], ["H", 0.5, 0.3333, 0.2554], ["H", 0.6667, 0.6667, 0.2554], ["H", 0.8333, 0.0, 0.2554], ["H", 0.6667, 0.1667, 0.2554], ["H", 0.8333, 0.5, 0.2554], ["H", 0.0, 0.8333, 0.2554], ["H", 0.0, 0.3333, 0.2554], ["O", 0.2801, 0.0105, 0.7513], ["Y", 0.6449, 0.5703, 0.878], ["O", 0.8288, 0.1668, 0.6298], ["Y", 0.4683, 0.6517, 0.6551], ["O", 0.38, 0.9108, 0.6856], ["Mg", 0.6563, 0.1847, 0.6512], ["O", 0.1703, 0.2855, 0.905], ["O", 0.5805, 0.9534, 0.7948], ["O", 0.6861, 0.3535, 0.9636], ["O", 0.998, 0.4999, 0.9662], ["O", 0.1267, 0.7284, 0.7292], ["O", 0.5473, 0.553, 0.6915], ["Y", 0.0798, 0.5103, 0.7444], ["O", 0.6255, 0.1671, 0.738], ["O", 0.3252, 0.1586, 0.6309], ["O", 0.8322, 0.2659, 0.9172], ["Y", 0.7461, 0.0959, 0.766], ["Y", 0.9944, 0.3194, 0.6632], ["O", 0.0706, 0.4097, 0.8498], ["O", 0.152, 0.982, 0.6824], ["O", 0.5255, 0.6499, 0.905], ["Y", 0.7379, 0.562, 0.7733], ["O", 0.8227, 0.8869, 0.6872], ["O", 0.9622, 0.3419, 0.781], ["O", 0.5955, 0.8873, 0.7365], ["Y", 0.6268, 0.8676, 0.8805], ["O", 0.3334, 0.6636, 0.963], ["O", 0.8762, 0.7843, 0.7407], ["Mg", 0.4647, 0.1895, 0.7558], ["O", 0.0791, 0.5663, 0.9091], ["O", 0.7533, 0.4841, 0.7314], ["O", 0.2634, 0.5536, 0.6818], ["O", 0.0104, 0.4987, 0.6321], ["Y", 0.1627, 0.8204, 0.7769], ["Mg", 0.2505, 0.9251, 0.7128], ["Y", 0.7082, 0.5133, 0.6561], ["O", 0.31, 0.1581, 0.965], ["O", 0.4924, 0.5042, 0.964], ["Y", 0.505, 0.194, 0.8736], ["O", 0.4294, 0.7954, 0.856], ["Mg", 0.1646, 0.152, 0.652], ["Y", 0.9688, 0.1612, 0.9333], ["O", 0.8359, 0.6907, 0.6272], ["O", 0.6763, 0.8289, 0.9638], ["O", 0.4512, 0.2115, 0.9163], ["O", 0.3195, 0.6818, 0.6292], ["Y", 0.0764, 0.5341, 0.8119], ["O", 0.6272, 0.3098, 0.6816], ["Mg", 0.5072, 0.678, 0.9458], ["Y", 0.3161, 0.9892, 0.9365], ["Mg", 0.7934, 0.992, 0.6549], ["O", 0.4007, 0.3096, 0.7335], ["O", 0.8365, 0.6684, 0.9645], ["Y", 0.8736, 0.5336, 0.9324], ["Y", 0.2189, 0.7079, 0.875], ["O", 0.7207, 0.4044, 0.8752], ["O", 0.8474, 0.7011, 0.9052], ["Mg", 0.9821, 0.8364, 0.6546], ["O", 0.9462, 0.0944, 0.7539], ["O", 0.5141, 0.5086, 0.63], ["O", 0.9886, 0.0007, 0.963], ["O", 0.1607, 0.828, 0.9641], ["Mg", 0.8374, 0.8242, 0.9406], ["O", 0.5573, 0.6258, 0.7646], ["O", 0.1354, 0.7518, 0.8337], ["O", 0.9871, 0.0012, 0.6314], ["O", 0.6512, 0.8329, 0.6306], ["O", 0.6838, 0.345, 0.6269], ["Mg", 0.0912, 0.2559, 0.7768], ["O", 0.8266, 0.1568, 0.9673], ["Mg", 0.478, 0.7697, 0.7729], ["Y", 0.3518, 0.3296, 0.9346], ["O", 0.8393, 0.9654, 0.9072], ["Mg", 0.3944, 0.4202, 0.7704], ["Mg", 0.1563, 0.5196, 0.9437], ["O", 0.1636, 0.3421, 0.963], ["Mg", 0.57, 0.3962, 0.7112], ["O", 0.2522, 0.3004, 0.8038], ["Mg", 0.5031, 0.9704, 0.8312], ["Mg", 0.2022, 0.9523, 0.8501], ["Y", 0.2906, 0.397, 0.7072], ["Mg", 0.4086, 0.2659, 0.8176], ["O", 0.9337, 0.6575, 0.6763], ["O", 0.2788, 0.9273, 0.8889], ["O", 0.39, 0.0796, 0.8309], ["Y", 0.0047, 0.0127, 0.7164], ["O", 0.6527, 0.0975, 0.8623], ["Y", 0.1894, 0.2763, 0.8579], ["O", 0.2219, 0.4186, 0.7489], ["O", 0.7309, 0.7739, 0.8567], ["O", 0.1582, 0.3193, 0.6314], ["Y", 0.6715, 0.7454, 0.7228], ["Mg", 0.684, 0.186, 0.9477], ["Mg", 0.9267, 0.6601, 0.7174], ["O", 0.0859, 0.0407, 0.8578], ["O", 0.5034, 0.017, 0.9626], ["Mg", 0.3321, 0.9998, 0.652], ["O", 0.7501, 0.1297, 0.6829], ["O", 0.9592, 0.6074, 0.7821], ["Y", 0.1518, 0.6695, 0.6655], ["O", 0.1016, 0.2155, 0.6876], ["O", 0.1598, 0.8345, 0.6312], ["O", 0.974, 0.4278, 0.7027], ["O", 0.2564, 0.6769, 0.7803], ["Mg", 0.917, 0.8839, 0.8785], ["Y", 0.8539, 0.3074, 0.8735], ["Mg", 0.7647, 0.3084, 0.7097], ["O", 0.4295, 0.3494, 0.8577], ["O", 0.5428, 0.3544, 0.7855], ["O", 0.5023, 0.0221, 0.6298], ["Mg", 0.5679, 0.007, 0.7073]]}, "structure_after_r2scan": {"lattice_angstrom": [[9.228, 5.328, 0.0], [-9.228, 5.328, 0.0], [0.0, 0.0, 46.098]], "sites_fractional": [["Si", 0.001, 0.4987, 0.5961], ["Si", 0.1656, 0.8325, 0.595], ["Si", 0.9971, 0.999, 0.595], ["Si", 0.1667, 0.3317, 0.5956], ["Si", 0.33, 0.6689, 0.5942], ["Si", 0.3338, 0.1649, 0.5954], ["Si", 0.5021, 0.4999, 0.5944], ["Si", 0.6626, 0.8319, 0.5946], ["Si", 0.5005, 0.0026, 0.5948], ["Si", 0.6699, 0.3348, 0.5924], ["Si", 0.8341, 0.6709, 0.5927], ["Si", 0.8334, 0.1666, 0.5939], ["C", 0.1636, 0.666, 0.5812], ["C", 0.3324, 0.9989, 0.5812], ["C", 0.1664, 0.1656, 0.5817], ["C", 0.3333, 0.5005, 0.5821], ["C", 0.4983, 0.8343, 0.5811], ["C", 0.4994, 0.3323, 0.5811], ["C", 0.6652, 0.6674, 0.5803], ["C", 0.8314, 0.9985, 0.5813], ["C", 0.6677, 0.1665, 0.5802], ["C", 0.8369, 0.5032, 0.5807], ["C", 0.0022, 0.8365, 0.5807], ["C", 0.001, 0.3334, 0.5815], ["Si", 0.1656, 0.6664, 0.5401], ["Si", 0.3329, 0.9996, 0.5402], ["Si", 0.1665, 0.1662, 0.5403], ["Si", 0.3332, 0.4999, 0.5404], ["Si", 0.4997, 0.8336, 0.54], ["Si", 0.4993, 0.3329, 0.54], ["Si", 0.666, 0.6668, 0.5397], ["Si", 0.8329, 0.9994, 0.54], ["Si", 0.6667, 0.1662, 0.5396], ["Si", 0.8348, 0.5007, 0.5398], ["Si", 0.001, 0.8344, 0.5398], ["Si", 0.0003, 0.3336, 0.5402], ["C", 0.1667, 0.5, 0.5263], ["C", 0.3333, 0.8333, 0.5263], ["C", 0.1667, 1.0, 0.5263], ["C", 0.3333, 0.3333, 0.5263], ["C", 0.5, 0.6667, 0.5263], ["C", 0.5, 0.1667, 0.5263], ["C", 0.6667, 0.5, 0.5263], ["C", 0.8333, 0.8333, 0.5263], ["C", 0.6667, 1.0, 0.5263], ["C", 0.8333, 0.3333, 0.5263], ["C", 0.0, 0.6667, 0.5263], ["C", 0.0, 0.1667, 0.5263], ["Si", 0.1667, 0.5, 0.4852], ["Si", 0.3333, 0.8333, 0.4852], ["Si", 0.1667, 1.0, 0.4852], ["Si", 0.3333, 0.3333, 0.4852], ["Si", 0.5, 0.6667, 0.4852], ["Si", 0.5, 0.1667, 0.4852], ["Si", 0.6667, 0.5, 0.4852], ["Si", 0.8333, 0.8333, 0.4852], ["Si", 0.6667, 1.0, 0.4852], ["Si", 0.8333, 0.3333, 0.4852], ["Si", 0.0, 0.6667, 0.4852], ["Si", 0.0, 0.1667, 0.4852], ["C", 0.1667, 0.6667, 0.4716], ["C", 0.3333, 0.0, 0.4716], ["C", 0.1667, 0.1667, 0.4716], ["C", 0.3333, 0.5, 0.4716], ["C", 0.5, 0.8333, 0.4716], ["C", 0.5, 0.3333, 0.4716], ["C", 0.6667, 0.6667, 0.4716], ["C", 0.8333, 0.0, 0.4716], ["C", 0.6667, 0.1667, 0.4716], ["C", 0.8333, 0.5, 0.4716], ["C", 0.0, 0.8333, 0.4716], ["C", 0.0, 0.3333, 0.4716], ["Si", 0.1667, 0.6667, 0.4306], ["Si", 0.3333, 0.0, 0.4306], ["Si", 0.1667, 0.1667, 0.4306], ["Si", 0.3333, 0.5, 0.4306], ["Si", 0.5, 0.8333, 0.4306], ["Si", 0.5, 0.3333, 0.4306], ["Si", 0.6667, 0.6667, 0.4306], ["Si", 0.8333, 0.0, 0.4306], ["Si", 0.6667, 0.1667, 0.4306], ["Si", 0.8333, 0.5, 0.4306], ["Si", 0.0, 0.8333, 0.4306], ["Si", 0.0, 0.3333, 0.4306], ["C", 1.0, 0.5, 0.4171], ["C", 0.1667, 0.8333, 0.4171], ["C", 0.0, 0.0, 0.4171], ["C", 0.1667, 0.3333, 0.4171], ["C", 0.3333, 0.6667, 0.4171], ["C", 0.3333, 0.1667, 0.4171], ["C", 0.5, 0.5, 0.4171], ["C", 0.6667, 0.8333, 0.4171], ["C", 0.5, 1.0, 0.4171], ["C", 0.6667, 0.3333, 0.4171], ["C", 0.8333, 0.6667, 0.4171], ["C", 0.8333, 0.1667, 0.4171], ["Si", 1.0, 0.5, 0.376], ["Si", 0.1667, 0.8333, 0.376], ["Si", 0.0, 0.0, 0.376], ["Si", 0.1667, 0.3333, 0.376], ["Si", 0.3333, 0.6667, 0.376], ["Si", 0.3333, 0.1667, 0.376], ["Si", 0.5, 0.5, 0.376], ["Si", 0.6667, 0.8333, 0.376], ["Si", 0.5, 1.0, 0.376], ["Si", 0.6667, 0.3333, 0.376], ["Si", 0.8333, 0.6667, 0.376], ["Si", 0.8333, 0.1667, 0.376], ["C", 0.1667, 0.6667, 0.3623], ["C", 0.3333, 0.0, 0.3623], ["C", 0.1667, 0.1667, 0.3623], ["C", 0.3333, 0.5, 0.3623], ["C", 0.5, 0.8333, 0.3623], ["C", 0.5, 0.3333, 0.3623], ["C", 0.6667, 0.6667, 0.3623], ["C", 0.8333, 0.0, 0.3623], ["C", 0.6667, 0.1667, 0.3623], ["C", 0.8333, 0.5, 0.3623], ["C", 0.0, 0.8333, 0.3623], ["C", 0.0, 0.3333, 0.3623], ["H", 0.1667, 0.6667, 0.3391], ["H", 0.3333, 0.0, 0.3391], ["H", 0.1667, 0.1667, 0.3391], ["H", 0.3333, 0.5, 0.3391], ["H", 0.5, 0.8333, 0.3391], ["H", 0.5, 0.3333, 0.3391], ["H", 0.6667, 0.6667, 0.3391], ["H", 0.8333, 0.0, 0.3391], ["H", 0.6667, 0.1667, 0.3391], ["H", 0.8333, 0.5, 0.3391], ["H", 0.0, 0.8333, 0.3391], ["H", 0.0, 0.3333, 0.3391], ["Si", 0.9985, 0.4986, 0.0012], ["Si", 0.1624, 0.8289, 0.9993], ["Si", 0.999, 0.9989, 0.9994], ["Si", 0.1661, 0.3339, 0.9998], ["Si", 0.3325, 0.6666, 0.999], ["Si", 0.3289, 0.1624, 0.0006], ["Si", 0.4998, 0.4999, 0.9997], ["Si", 0.6707, 0.8343, 0.9994], ["Si", 0.5001, 0.0004, 0.9991], ["Si", 0.6702, 0.3378, 0.9989], ["Si", 0.8335, 0.6661, 0.0002], ["Si", 0.834, 0.1643, 0.0025], ["C", 0.167, 0.6656, 0.0135], ["C", 0.332, 0.9971, 0.0131], ["C", 0.165, 0.1667, 0.0133], ["C", 0.3332, 0.5004, 0.0131], ["C", 0.501, 0.8336, 0.0121], ["C", 0.4994, 0.3321, 0.0123], ["C", 0.666, 0.6655, 0.0135], ["C", 0.8338, 0.9977, 0.0145], ["C", 0.6657, 0.1677, 0.0132], ["C", 0.8333, 0.5005, 0.0141], ["C", 0.9995, 0.8333, 0.0135], ["C", 0.001, 0.3332, 0.0143], ["Si", 0.167, 0.6667, 0.0544], ["Si", 0.3331, 0.9992, 0.0543], ["Si", 0.1658, 0.1666, 0.0544], ["Si", 0.3331, 0.5001, 0.0543], ["Si", 0.5001, 0.8333, 0.054], ["Si", 0.5002, 0.3332, 0.0541], ["Si", 0.6665, 0.6665, 0.0544], ["Si", 0.8334, 0.9988, 0.0549], ["Si", 0.6658, 0.1669, 0.0544], ["Si", 0.8331, 0.5, 0.0547], ["Si", 0.9999, 0.8335, 0.0544], ["Si", 0.0007, 0.3335, 0.0549], ["C", 0.1667, 0.5, 0.0682], ["C", 0.3333, 0.8333, 0.0682], ["C", 0.1667, 1.0, 0.0682], ["C", 0.3333, 0.3333, 0.0682], ["C", 0.5, 0.6667, 0.0682], ["C", 0.5, 0.1667, 0.0682], ["C", 0.6667, 0.5, 0.0682], ["C", 0.8333, 0.8333, 0.0682], ["C", 0.6667, 1.0, 0.0682], ["C", 0.8333, 0.3333, 0.0682], ["C", 0.0, 0.6667, 0.0682], ["C", 0.0, 0.1667, 0.0682], ["Si", 0.1667, 0.5, 0.1092], ["Si", 0.3333, 0.8333, 0.1092], ["Si", 0.1667, 1.0, 0.1092], ["Si", 0.3333, 0.3333, 0.1092], ["Si", 0.5, 0.6667, 0.1092], ["Si", 0.5, 0.1667, 0.1092], ["Si", 0.6667, 0.5, 0.1092], ["Si", 0.8333, 0.8333, 0.1092], ["Si", 0.6667, 1.0, 0.1092], ["Si", 0.8333, 0.3333, 0.1092], ["Si", 0.0, 0.6667, 0.1092], ["Si", 0.0, 0.1667, 0.1092], ["C", 0.1667, 0.6667, 0.1229], ["C", 0.3333, 0.0, 0.1229], ["C", 0.1667, 0.1667, 0.1229], ["C", 0.3333, 0.5, 0.1229], ["C", 0.5, 0.8333, 0.1229], ["C", 0.5, 0.3333, 0.1229], ["C", 0.6667, 0.6667, 0.1229], ["C", 0.8333, 0.0, 0.1229], ["C", 0.6667, 0.1667, 0.1229], ["C", 0.8333, 0.5, 0.1229], ["C", 0.0, 0.8333, 0.1229], ["C", 0.0, 0.3333, 0.1229], ["Si", 0.1667, 0.6667, 0.1639], ["Si", 0.3333, 0.0, 0.1639], ["Si", 0.1667, 0.1667, 0.1639], ["Si", 0.3333, 0.5, 0.1639], ["Si", 0.5, 0.8333, 0.1639], ["Si", 0.5, 0.3333, 0.1639], ["Si", 0.6667, 0.6667, 0.1639], ["Si", 0.8333, 0.0, 0.1639], ["Si", 0.6667, 0.1667, 0.1639], ["Si", 0.8333, 0.5, 0.1639], ["Si", 0.0, 0.8333, 0.1639], ["Si", 0.0, 0.3333, 0.1639], ["C", 1.0, 0.5, 0.1774], ["C", 0.1667, 0.8333, 0.1774], ["C", 0.0, 0.0, 0.1774], ["C", 0.1667, 0.3333, 0.1774], ["C", 0.3333, 0.6667, 0.1774], ["C", 0.3333, 0.1667, 0.1774], ["C", 0.5, 0.5, 0.1774], ["C", 0.6667, 0.8333, 0.1774], ["C", 0.5, 1.0, 0.1774], ["C", 0.6667, 0.3333, 0.1774], ["C", 0.8333, 0.6667, 0.1774], ["C", 0.8333, 0.1667, 0.1774], ["Si", 1.0, 0.5, 0.2185], ["Si", 0.1667, 0.8333, 0.2185], ["Si", 0.0, 0.0, 0.2185], ["Si", 0.1667, 0.3333, 0.2185], ["Si", 0.3333, 0.6667, 0.2185], ["Si", 0.3333, 0.1667, 0.2185], ["Si", 0.5, 0.5, 0.2185], ["Si", 0.6667, 0.8333, 0.2185], ["Si", 0.5, 1.0, 0.2185], ["Si", 0.6667, 0.3333, 0.2185], ["Si", 0.8333, 0.6667, 0.2185], ["Si", 0.8333, 0.1667, 0.2185], ["C", 0.1667, 0.6667, 0.2322], ["C", 0.3333, 0.0, 0.2322], ["C", 0.1667, 0.1667, 0.2322], ["C", 0.3333, 0.5, 0.2322], ["C", 0.5, 0.8333, 0.2322], ["C", 0.5, 0.3333, 0.2322], ["C", 0.6667, 0.6667, 0.2322], ["C", 0.8333, 0.0, 0.2322], ["C", 0.6667, 0.1667, 0.2322], ["C", 0.8333, 0.5, 0.2322], ["C", 0.0, 0.8333, 0.2322], ["C", 0.0, 0.3333, 0.2322], ["H", 0.1667, 0.6667, 0.2554], ["H", 0.3333, 0.0, 0.2554], ["H", 0.1667, 0.1667, 0.2554], ["H", 0.3333, 0.5, 0.2554], ["H", 0.5, 0.8333, 0.2554], ["H", 0.5, 0.3333, 0.2554], ["H", 0.6667, 0.6667, 0.2554], ["H", 0.8333, 0.0, 0.2554], ["H", 0.6667, 0.1667, 0.2554], ["H", 0.8333, 0.5, 0.2554], ["H", 0.0, 0.8333, 0.2554], ["H", 0.0, 0.3333, 0.2554], ["O", 0.2986, 0.9975, 0.7536], ["Y", 0.6571, 0.5815, 0.8787], ["O", 0.831, 0.1631, 0.6299], ["Y", 0.4733, 0.6511, 0.6558], ["O", 0.3867, 0.9017, 0.6861], ["Mg", 0.6604, 0.1774, 0.6511], ["O", 0.1783, 0.2839, 0.9048], ["O", 0.5943, 0.9459, 0.7949], ["O", 0.6868, 0.3479, 0.963], ["O", 0.9983, 0.4963, 0.9658], ["O", 0.1341, 0.7185, 0.7305], ["O", 0.5521, 0.5422, 0.6919], ["Y", 0.0998, 0.5025, 0.7427], ["O", 0.6369, 0.1573, 0.7384], ["O", 0.3273, 0.1538, 0.6312], ["O", 0.8169, 0.2247, 0.9156], ["Y", 0.7585, 0.087, 0.7659], ["Y", 0.9984, 0.3138, 0.6629], ["O", 0.1021, 0.417, 0.8505], ["O", 0.1584, 0.9712, 0.6837], ["O", 0.541, 0.6667, 0.9046], ["Y", 0.7513, 0.5561, 0.774], ["O", 0.8241, 0.8751, 0.6865], ["O", 0.98, 0.3356, 0.7799], ["O", 0.6062, 0.8772, 0.7365], ["Y", 0.6565, 0.8898, 0.8805], ["O", 0.3335, 0.6607, 0.9626], ["O", 0.8839, 0.7743, 0.7403], ["Mg", 0.4785, 0.1805, 0.7564], ["O", 0.0679, 0.5335, 0.9067], ["O", 0.7612, 0.475, 0.7325], ["O", 0.2682, 0.5466, 0.6836], ["O", 0.0115, 0.4935, 0.6323], ["Y", 0.1787, 0.8074, 0.7788], ["Mg", 0.2593, 0.9152, 0.7144], ["Y", 0.71, 0.5072, 0.6561], ["O", 0.3133, 0.151, 0.965], ["O", 0.4931, 0.5012, 0.9636], ["Y", 0.5385, 0.2092, 0.8741], ["O", 0.4551, 0.8074, 0.8569], ["Mg", 0.1657, 0.1483, 0.6506], ["Y", 0.9743, 0.1573, 0.9344], ["O", 0.8368, 0.6848, 0.6276], ["O", 0.6784, 0.8287, 0.9638], ["O", 0.4439, 0.1967, 0.9143], ["O", 0.322, 0.6741, 0.6298], ["Y", 0.0927, 0.5214, 0.8109], ["O", 0.6349, 0.3025, 0.6821], ["Mg", 0.5103, 0.6779, 0.9457], ["Y", 0.3159, 0.9779, 0.9363], ["Mg", 0.7997, 0.9854, 0.6542], ["O", 0.4095, 0.2951, 0.7334], ["O", 0.8342, 0.665, 0.9649], ["Y", 0.8704, 0.5333, 0.9333], ["Y", 0.2398, 0.6877, 0.8743], ["O", 0.7431, 0.4183, 0.8814], ["O", 0.8568, 0.7033, 0.9062], ["Mg", 0.985, 0.8286, 0.6546], ["O", 0.9568, 0.0835, 0.7535], ["O", 0.515, 0.5068, 0.6304], ["O", 0.9917, 0.9983, 0.9637], ["O", 0.1589, 0.8229, 0.9641], ["Mg", 0.8418, 0.8239, 0.9412], ["O", 0.5693, 0.6165, 0.7651], ["O", 0.1616, 0.743, 0.8333], ["O", 0.9881, 0.9958, 0.6315], ["O", 0.6521, 0.829, 0.6306], ["O", 0.6835, 0.3391, 0.6273], ["Mg", 0.1051, 0.2457, 0.7757], ["O", 0.833, 0.1582, 0.9677], ["Mg", 0.4928, 0.7607, 0.7735], ["Y", 0.3545, 0.3199, 0.9354], ["O", 0.8604, 0.9658, 0.9075], ["Mg", 0.407, 0.4095, 0.7698], ["Mg", 0.1562, 0.5122, 0.9437], ["O", 0.1664, 0.3385, 0.9631], ["Mg", 0.5807, 0.3886, 0.7119], ["O", 0.2638, 0.2909, 0.8036], ["Mg", 0.528, 0.9785, 0.8313], ["Mg", 0.2247, 0.9411, 0.8525], ["Y", 0.3002, 0.3824, 0.7057], ["Mg", 0.4216, 0.2592, 0.8179], ["O", 0.9386, 0.6502, 0.6767], ["O", 0.2713, 0.8892, 0.8913], ["O", 0.4106, 0.0803, 0.8336], ["Y", 0.007, 1.0, 0.7152], ["O", 0.6843, 0.1159, 0.8604], ["Y", 0.2075, 0.27, 0.8584], ["O", 0.236, 0.4053, 0.7476], ["O", 0.7513, 0.7823, 0.8569], ["O", 0.1618, 0.3173, 0.6313], ["Y", 0.6791, 0.7333, 0.7229], ["Mg", 0.6853, 0.1771, 0.9483], ["Mg", 0.9355, 0.6479, 0.7178], ["O", 0.1102, 0.0345, 0.8587], ["O", 0.5037, 0.0108, 0.9627], ["Mg", 0.3348, 0.9948, 0.6528], ["O", 0.7566, 0.1215, 0.6831], ["O", 0.9695, 0.6011, 0.7847], ["Y", 0.1565, 0.6637, 0.665], ["O", 0.1045, 0.2052, 0.6868], ["O", 0.1625, 0.8304, 0.6315], ["O", 0.979, 0.4202, 0.7028], ["O", 0.2709, 0.6629, 0.7795], ["Mg", 0.9375, 0.8827, 0.8794], ["Y", 0.8913, 0.3333, 0.8774], ["Mg", 0.7717, 0.2975, 0.7097], ["O", 0.452, 0.3555, 0.8573], ["O", 0.556, 0.3465, 0.7859], ["O", 0.5028, 0.0171, 0.6301], ["Mg", 0.5761, 0.9966, 0.7075]]}, "definitions": "The barrier for holes is the channel's valence edge less the insulator's, and that for electrons is the insulator's conduction edge less the channel's. By our own rule, the glass's valence edge passes over one filled level for every 20 anions, which in oxides usually puts it 0.2 to 0.7 eV under the highest, and with nitrogen can put it further. Its conduction edge passes over up to as many empty levels that are spread over fewer than ten atoms.", "run_times": ["r²SCAN and HSE06 on the channel's crystal (8 atoms): 8 s on 16 vCPUs (Intel Xeon).", "melt, quench and vibrations of the glass with PET-MAD, 6 runs (108 atoms): 1,428 to 1,977 s each on 4 vCPUs (AMD EPYC).", "r²SCAN relaxation of the glass in the DFT code, 6 runs (108 atoms): 84 to 479 s each on 16 vCPUs (AMD EPYC, Intel Xeon).", "levels of the glass in the DFT code, once with HSE06 and twice with dielectric-dependent PBE0, 6 runs (108 atoms): 195 to 563 s each on 16 vCPUs (AMD EPYC, Intel Xeon).", "melt and quench of the insulator on the channel with PET-MAD, 10 runs (279 atoms): 1,160 to 1,906 s each on 16 vCPUs (AMD EPYC).", "r²SCAN relaxation of the stack in the DFT code, 10 runs (375 atoms): 198 to 315 s each on 16 vCPUs (AMD EPYC, Intel Xeon)."]}